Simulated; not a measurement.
{"formula": "SrMg2F6", "space_group": "P-31m", "property": "effective masses", "method": {"name": "r²SCAN without spin–orbit coupling or phonons, as the bare bands' conductivity masses, averaged over each edge's carriers at 300 K", "program": "The DFT code and BoltzTraP2 26.3.1", "known_error": "We have no test on bands as narrow as its holes', whose masses depend strongly on the functional, and whose real carriers often hop as small polarons, while in our tests the electrons' masses of 12 semiconductors were 8% off HSE06's."}, "notes": ["A carrier's mass is the harmonic mean over directions.", "The distance to the next band is the least at one k-point, among the states within 0.1 eV of the edge.", "Coordinates of k are in the reciprocal axes of the conventional cell.", "The remaining notes are on the crystal's structure and ground state.", "The gap of a halide in r²SCAN is typically 25 to 35% too narrow, by our tests."], "structure": {"cell": {"a": 5.227, "c": 5.181}, "sites": [["Sr", "1a", 0, 0, 0], ["Mg", "2d", "1/3", "2/3", 0.5], ["F", "6k", 0.3681, 0, 0.2904]], "relaxed_in": "r²SCAN", "starting_structure": "a calculated one from the Alexandria database"}, "values": {"electron_mass_mₑ": 0.55, "electron_masses_by_direction_mₑ": {"in the ab plane": 0.55, "along c": 0.56}, "electron_density_of_states_mass_mₑ": 0.55, "effective_density_of_conduction_states_at_300_K_per_cm3": 1e+19, "conduction_bottom_at": "Γ", "distance_to_the_next_conduction_band_eV": 2.5, "hole_mass_mₑ": 11, "hole_masses_by_direction_mₑ": {"in the ab plane": 17, "along c": 6.9}, "hole_density_of_states_mass_mₑ": 24, "effective_density_of_valence_states_at_300_K_per_cm3": 3e+21, "valence_top_at": "near k = (0.33, 0, 0)", "distance_to_the_next_valence_band_eV": 0.0}, "ground_state": {"method": "r²SCAN", "program": "dft", "energy_above_hull_meV_per_atom": 21, "magnetic_order": "none"}, "run_times": {"this_property": ["r²SCAN single point with band energies, 3 runs (9 atoms, 81 k-points): from 5 s (bands at 1 k-point) to 8 s (bands at 65 k-points) on 4 vCPUs (AMD EPYC), summing to 20 s.", "r²SCAN single point with band energies, 3 runs (9 atoms, 81 k-points): from 5 s (bands at 320 k-points) to 10 s (bands at 286 k-points) on 16 vCPUs (AMD EPYC), summing to 24 s.", "BoltzTraP2, band interpolation and Boltzmann transport (9 atoms, 9 bands, 387 irreducible k-points): 9 s on 4 vCPUs (Intel Xeon).", "Together these used 8.3 vCPU-minutes."]}}